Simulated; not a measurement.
{"fragment": "cyclo[C(CHCH3)CHCHCHCH]", "formula": "C7H8", "face": "Ir(111)", "about": "Part of a network of reactions for the thermal atomic layer deposition of Ir on itself. The slab was cut from the crystal at rev-vdW-DF2's lattice (a = 3.859 Å), and is 11.1 Å thick, with its lowest 67% of atoms held. In rev-vdW-DF2's tests of this slab with Cl, CO and an adatom, a finer k-mesh than the energies' moved an energy of adsorption by up to 0.02 eV (1.0%), a wider cell (where the site was the same) by 0.05 eV (2.3%), and more held layers by 0.06 eV (2.9%), where the percentages are of those energies' mean size.", "method": "Plane-wave PAW DFT. rev-vdW-DF2 made the structures and vibrations, from starts that learned potentials proposed, and r²SCAN+rVV10, optB88-vdW and RPBE are single points on those structures. optB88-vdW is close kin to rev-vdW-DF2, so their agreement shows little, and RPBE has no dispersion, so it binds large fragments too weakly. A star marks what is adsorbed. Each fragment is alone in its cell on a clean face, where a film that grows is crowded and rough. Energies are electronic, with no zero-point energy unless they say so. The slab is Ir96, with its lowest 64 atoms held, in a cell of 1.03 nm² by 27.5 Å, with a dipole correction. Its k-mesh is 2×2 shifted for structures and 3×3 shifted for energies, which are extrapolated from a Gaussian smearing of 0.2 eV. Each energy had a search for lower electronic states. rev-vdW-DF2's also tested for a magnet, and the other methods have spin only where it found one. Free molecules and solids were relaxed in rev-vdW-DF2 too, in cells and meshes of their own, and each method has one cutoff for them and the slab. Atoms count as bonded within 1.22 times the sum of their covalent radii plus 0.1 Å, and hollows of different stacking aren't told apart. Wavenumbers are with the slab held still, so by the reduced mass the stretch of a bond to one of its atoms is too low, by up to about half where that atom is much the lighter.", "search": "The learned potential PET-MAD relaxed 112 starts, which were made by docking it at random sites. It then tried 96 changes to the lowest. Another learned potential relaxed 144 more starts. DFT relaxed 3 of the proposed structures.", "known_errors": ["Against 9 binding energies of H, O and small molecules on Ru, Rh and Ir, derived from measurements, the mean absolute error was 0.33 eV (29% of the mean size) in rev-vdW-DF2, 0.49 (43%) in r²SCAN+rVV10, 0.33 (29%) in optB88-vdW and 0.29 (25%) in RPBE. In rev-vdW-DF2, all of them were too strong. RPBE's error is mostly that of NH₃ and two alkanes, which it binds too weakly or not at all. In rev-vdW-DF2, 7 differences between them of over 0.2 eV (0.61 on average) were 25% off, and 100% had the right sign. So rev-vdW-DF2 missed our pass mark (0.2 eV and 25%, with differences under 50% off and 85% right in sign). Trends between faces are barely tested. No measured case had a halogen, a precursor or a large ligand, or was on Mo or a compound.", "A random 75 early fragments were searched again, about three times as hard and from another seed. In rev-vdW-DF2 that found a state over 0.1 eV lower (3% of a mean formation energy) in 6 of them, by at most 0.8 eV. The larger ones among them had had about 50 to 65 starts on PET-MAD, where later ones have 112."], "first_starts_that_became_something_else_on_PET-MAD": {"cyclo[C(CHCH3)CCHCHCH]* + H*": 7, "cyclo[C(CHCH3)CHCCHCH]* + H*": 4}, "adsorption_energy_eV": {"reaction": "cyclo[C(CHCH3)CHCHCHCH](g) → cyclo[C(CHCH3)CHCHCHCH]*", "rev-vdW-DF2": -3.68, "r²SCAN+rVV10": -4.26, "optB88-vdW": -3.48, "RPBE": -1.67, "range": "2.59 eV, 79% of their mean size (0.78 eV without RPBE)", "signs": "agree"}, "formation_energy_eV": {"reaction": "7 CH4(g) → cyclo[C(CHCH3)CHCHCHCH]* + 10 H2(g)", "rev-vdW-DF2": 4.59, "r²SCAN+rVV10": 5.09, "optB88-vdW": 4.73, "RPBE": 7.36, "range": "2.77 eV, 51% of their mean size (0.50 eV without RPBE)", "signs": "agree"}, "desorption": {"about": "Whole, by detailed balance with an ideal gas, assuming that every collision sticks with no barrier, on 15 sites a nm². It may react sooner. The adsorbate's atoms vibrate harmonically on a rigid slab, with imaginary modes and those under 50 cm⁻¹ raised to that, which understates the entropy of what is loosely bound.", "°C": [200, 300, 400], "rev-vdW-DF2_zero_point_change_on_adsorbing_eV": 0.03, "free_energy_of_adsorption_at_10_Pa_eV": {"rev-vdW-DF2": [-2.15, -1.84, -1.52], "r²SCAN+rVV10": [-2.73, -2.41, -2.09], "optB88-vdW": [-1.95, -1.63, -1.32], "RPBE": [-0.14, 0.18, 0.49]}, "log10_rate_constant_per_s": {"rev-vdW-DF2": [-19.0, -12.3, -7.5], "r²SCAN+rVV10": [-25.1, -17.3, -11.8], "optB88-vdW": [-16.8, -10.5, -6.0], "RPBE": [2.4, 5.4, 7.5], "range": [27.5, 22.7, 19.3], "range_without_RPBE": [8.3, 6.8, 5.8]}}, "in_rev-vdW-DF2": {"bonded": "C to 1 Ir (×5)", "bonds_to_the_slab_Å": {"C5–Ir(s)": [2.17], "C8–Ir(s)": [2.14], "C10–Ir(s)": [2.24], "C12–Ir(s)": [2.23], "C14–Ir(s)": [2.13]}, "own_bonds_Å": {"C1–C5": 1.52, "C5–C7": 1.46, "C7–C8": 1.47, "C8–C10": 1.49, "C10–C12": 1.43, "C7–C14": 1.47, "C12–C14": 1.49}, "bader_charge_e": -0.13, "bader_charges_e": {"C1": 0.03, "C5": -0.06, "C7": -0.05, "C8": -0.1, "C10": -0.08, "C12": -0.08, "C14": -0.1}, "work_function_eV": {"clean": 5.75, "with_it": 4.48}, "d_band_centre_of_the_bonded_atoms_when_clean_eV": -2.13, "largest_move_of_a_slab_atom_Å": 0.21, "wavenumbers_cm-1": "89 125 137 215 223 270 331 354 403 457 484 598 609 656 750 802 822 837 877 899 905 941 951 963 1022 1041 1050 1143 1183 1249 1273 1310 1347 1350 1378 1415 1424 2891 2939 2974 3000 3050 3069 3090 3102", "poses_and_their_eV_above_it_on_the_structures_mesh": [["C to 1 Ir (×5)", 0.0], ["C to 1 Ir (×6)", 0.29], ["C to 1 Ir (×6)", 0.44]], "structure_Å": "C1 0.00 0.00 3.03; H2 -0.98 0.49 2.96; H3 0.23 -0.17 4.09; H4 0.75 0.71 2.63; C5 -0.01 -1.31 2.26; H6 -0.81 -1.98 2.60; C7 1.26 -2.03 2.15; C8 2.60 -1.44 2.13; H9 2.81 -0.50 2.65; C10 3.58 -2.57 2.23; H11 4.56 -2.44 2.69; C12 2.85 -3.80 2.22; H13 3.21 -4.72 2.68; C14 1.39 -3.49 2.12; H15 0.66 -4.11 2.64; Ir(s) -0.34 -1.13 0.13; Ir(s) 2.45 -1.10 0.03; Ir(s) 3.78 -3.51 0.21; Ir(s) 1.02 -3.56 0.02"}, "run_times": ["a search for a fragment's poses with the learned potential PET-MAD (111 atoms): 882 s on 16 vCPUs (AMD EPYC).", "relaxations with a learned potential, and not DFT (111 atoms): 25 s on one shared H100.", "rev-vdW-DF2 relaxation of a slab, 4 runs (96 to 111 atoms): 58 to 158 s each on 16 vCPUs (AMD EPYC).", "rev-vdW-DF2 single point on a slab, with a search for lower electronic states, 3 runs (96 to 111 atoms): 30 to 787 s each on 16 vCPUs (AMD EPYC).", "r²SCAN+rVV10 single point on a slab, with a search for lower electronic states, 2 runs (96 to 111 atoms): 206 to 309 s each on 16 vCPUs (AMD EPYC).", "optB88-vdW single point on a slab, with a search for lower electronic states, 2 runs (96 to 111 atoms): 52 to 87 s each on 16 vCPUs (AMD EPYC).", "RPBE single point on a slab, with a search for lower electronic states, 2 runs (96 to 111 atoms): 39 to 65 s each on 16 vCPUs (AMD EPYC).", "rev-vdW-DF2 force constants of an adsorbate by finite differences in the DFT code, 3 runs (111 atoms): 890 to 1,130 s each on 16 vCPUs (AMD EPYC, Intel Xeon)."]}